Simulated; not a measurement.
{"formula": "BiCuIrO6", "space_group": "Pc", "property": "magnetic ground state among collinear orders", "method": {"name": "r²SCAN", "program": "The DFT code, and the DFT code for spin–orbit coupling, in r²SCAN's locally collinear form", "known_error": "On insulators without a U in our tests, it told rightly whether a magnet has a net moment or is an antiferromagnet in 124 of 135, missed measured ordered moments by 0.4 μB on average, and gave an order to 9 of 22 that really have none. Its competing phases and elements may have used any of our builds. Put on one zero, their energies agreed within 0.13 meV per atom in nine of ten, but about one magnetic run in fifty ended in another state."}, "notes": ["The moments are spins alone, and a site's is that within a sphere whose radius is about 0.4 of its atom's shortest bond. That holds only a third to three quarters of a 4d or 5d ion's spin.", "A label such as O2 counts that element's sites, in the structure's order.", "The values with spin–orbit coupling rest on a further run, with no atom moved and the spins started along c. All the others leave it out.", "r²SCAN binds monovalent Cu in oxides too weakly against divalent Cu and the metal, by about 0.1 eV for each Cu atom in our test against measurement. So it makes Cu₂O unstable against CuO and Cu, though the real one is stable.", "The magnetic orders were compared without spin–orbit coupling, which is strong on Ir, and can change which is lowest."], "caution": "Some of these results are doubtful; see the notes after them.", "structure": {"cell": {"a": 4.66, "b": 4.646, "c": 10.649, "beta": 114.87}, "sites": [["Bi", "2a", 0, 0.2425, 0], ["Cu", "2a", 0.3293, 0.2516, 0.3308], ["Ir", "2a", 0.6625, 0.26, 0.6686], ["O", "2a", 0.0014, 0.4576, 0.82], ["O", "2a", 0.3199, 0.0828, 0.5014], ["O", "2a", 0.366, 0.4514, 0.1745], ["O", "2a", 0.6209, 0.0515, 0.8204], ["O", "2a", 0.6727, 0.455, 0.5073], ["O", "2a", 0.9544, 0.0221, 0.1684]], "relaxed_in": "r²SCAN", "starting_structure": "a calculated one from the Alexandria database"}, "values": {"magnetic_order": "antiferromagnetic", "kind_of_order_is_decided_in_this_method": true, "net_moment_μB_per_formula_unit": 0.0, "site_moments_μB": {"Cu": [0.71, -0.71], "Ir": [0.68, -0.68], "O2": [0.11, -0.11], "O5": [0.1, -0.1], "O4": [0.16, -0.16], "O1": [0.04, -0.04], "O6": [0.21, -0.21], "O3": [0.04, -0.04]}, "with_spin_orbit": {"sizes_of_spin_moments_μB": {"Cu": 0.72, "Ir": 0.62, "O": {"from": 0.04, "to": 0.19}}}, "without_it_on_the_same_k_points": {"sizes_of_spin_moments_μB": {"Cu": 0.72, "Ir": 0.69, "O": {"from": 0.04, "to": 0.21}}}, "list_of_orders": [{"order": "parallel spins", "energy_meV_per_magnetic_atom": 0}, {"order": "spins opposed in none of the Cu–Ir pairs at 3.22 Å, half at 3.66 Å and none of the Cu–Cu pairs at 4.68 Å", "energy_meV_per_magnetic_atom": 3.0}, {"order": "spins opposed in none of the Cu–Ir pairs at 3.22 Å, all at 3.66 Å and none of the Cu–Cu pairs at 4.68 Å", "energy_meV_per_magnetic_atom": 8.6}, {"order": "the ground state's order (spins opposed in none of the Cu–Ir pairs at 3.22 Å, half at 3.66 Å and half of the Cu–Cu pairs at 4.68 Å)", "energy_meV_per_magnetic_atom": 14.0}, {"order": "spins opposed in all of the Cu–Ir pairs at 3.22 Å, half at 3.66 Å and half of the Cu–Cu pairs at 4.68 Å", "energy_meV_per_magnetic_atom": 21}, {"order": "Cu opposed to Ir (spins opposed in all of the Cu–Ir pairs at 3.22 Å, all at 3.66 Å and none of the Cu–Cu pairs at 4.68 Å)", "energy_meV_per_magnetic_atom": 28}]}, "ground_state": {"method": "r²SCAN", "program": "The DFT code, and the DFT code for spin–orbit coupling, in r²SCAN's locally collinear form", "energy_above_hull_meV_per_atom": 54}, "notes_on_the_results": {"notes": ["By their coarse meshes of k-points, the list's energies can be several meV off.", "The crystal's relaxation began in space group P4_2nm with 18 atoms in the primitive cell, and didn't keep that symmetry.", "Spins are parallel out to 3.26 Å, and opposed in all of the Cu–Ir pairs at 3.58 Å and in half at 3.65 Å. The spins form (010) layers 2.4 Å apart, two up and two down. In the usual tetragonal axes of the undistorted crystal, they are (100) layers.", "This is the lowest state found from 17 collinear starts. The list's distances and energies, per Cu or Ir atom, are from rougher runs with fewer k-points, on the structure relaxed from parallel spins. With the two compared states relaxed and with the full k-points, this state lies 9.0 meV per Cu or Ir atom below parallel spins. The list leaves out further states, from +9.4 up.", "This order ends lower than in the list, after a relaxation that strains the crystal by up to 1.3% and shifts atoms by up to 0.14 Å.", "Without a U, the gap in r²SCAN of a compound with moments on an open d shell can be several times too narrow.", "The two runs' gaps are 0.13 eV with the coupling and 0.14 eV without it. The gap with the coupling is given as it stands, so its difference from the ground state's own gap includes the change of PAW data. With the coupling, single spins ended up to 25° from their starting order and axis, so its changes include that.", "With spin–orbit coupling, Ir's spin density can point many ways within each atom, and r²SCAN has no unique form for that. The run with it takes the locally collinear form, which follows the spin's direction at each point. The gap and Ir's spin can depend strongly on that choice, and on the code. The projected form, which is the DFT code's default and takes only the spin along one axis, tends to give narrower gaps, and the multicollinear form wider ones. None is known to be the most accurate.", "The integral of the spin density's size, whatever its direction, is 2.52 μB per formula unit with the coupling and 2.67 without it."]}}